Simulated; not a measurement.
{"fragment": "H2", "formula": "H2", "face": "C54-TiSi₂(111)", "about": "Part of a network of reactions for the thermal atomic layer deposition of TiSi2 on itself. The slab was cut from the crystal at rev-vdW-DF2's lattice (a = 4.805, b = 8.267, c = 8.541 Å), and is 6.9 Å thick, with its lowest 42% of atoms held and Si outermost. In rev-vdW-DF2 it had the lowest surface energy of 26 endings of 9 low-index faces that aren't polar, each in its smallest cell, at chemical potentials midway between those of the film's equilibria with its two neighbouring solids. In rev-vdW-DF2's tests of this slab with Cl, CO and an adatom, a finer k-mesh than the energies' moved an energy of adsorption by up to 0.01 eV (1.1%), a wider cell (where the site was the same) by 0.006 eV (0.5%), and more held layers by 0.04 eV (3.5%), where the percentages are of those energies' mean size. The film is taken to be this form of the crystal, though it may grow in another, or be amorphous.", "method": "Plane-wave PAW DFT. rev-vdW-DF2 made the structures and vibrations, from starts that learned potentials proposed, and r²SCAN+rVV10, optB88-vdW and RPBE are single points on those structures. optB88-vdW is close kin to rev-vdW-DF2, so their agreement shows little, and RPBE has no dispersion, so it binds large fragments too weakly. A star marks what is adsorbed. Each fragment is alone in its cell on a clean face, where a film that grows is crowded and rough. Energies are electronic, with no zero-point energy unless they say so. The slab is Ti24Si48, with its lowest 30 atoms held, in a cell of 1.36 nm² by 22.5 Å, with a dipole correction. Its k-mesh is 2×2 shifted for structures and 3×3 for energies, which are extrapolated from a Gaussian smearing of 0.2 eV. Each energy had a search for lower electronic states. rev-vdW-DF2's also tested for a magnet, and the other methods have spin only where it found one. Free molecules and solids were relaxed in rev-vdW-DF2 too, in cells and meshes of their own, and each method has one cutoff for them and the slab. Atoms count as bonded within 1.22 times the sum of their covalent radii plus 0.1 Å, and hollows of different stacking aren't told apart. Wavenumbers are with the slab held still, so by the reduced mass the stretch of a bond to one of its atoms is too low, by up to about half where that atom is much the lighter.", "search": "The learned potential PET-MAD relaxed 40 starts, which were made by bringing the free molecule down onto the face, so a form that lies behind a barrier isn't among them. It then tried 16 changes to the lowest. Another learned potential relaxed 48 more starts. DFT relaxed 5 of the proposed structures.", "known_errors": ["Against 9 binding energies of H, O and small molecules on Ru, Rh and Ir, derived from measurements, the mean absolute error was 0.33 eV (29% of the mean size) in rev-vdW-DF2, 0.49 (43%) in r²SCAN+rVV10, 0.33 (29%) in optB88-vdW and 0.29 (25%) in RPBE. In rev-vdW-DF2, all of them were too strong. RPBE's error is mostly that of NH₃ and two alkanes, which it binds too weakly or not at all. In rev-vdW-DF2, 7 differences between them of over 0.2 eV (0.61 on average) were 25% off, and 100% had the right sign. So rev-vdW-DF2 missed our pass mark (0.2 eV and 25%, with differences under 50% off and 85% right in sign). Trends between faces are barely tested. No measured case had a halogen, a precursor or a large ligand, or was on Mo or a compound.", "A random 75 early fragments were searched again, about three times as hard and from another seed. In rev-vdW-DF2 that found a state over 0.1 eV lower (3% of a mean formation energy) in 6 of them, by at most 0.8 eV. The larger ones among them had had about 50 to 65 starts on PET-MAD, where later ones have 112."], "adsorption_energy_eV": {"reaction": "H2(g) → H2*", "rev-vdW-DF2": -0.05, "r²SCAN+rVV10": -0.05, "optB88-vdW": -0.07, "RPBE": 0.01, "range": "0.08 eV, of values near zero (0.02 eV without RPBE)", "signs": "too near zero to tell"}, "desorption": {"about": "Whole, by detailed balance with an ideal gas, assuming that every collision sticks with no barrier, on 15 sites a nm². It may react sooner. The adsorbate's atoms vibrate harmonically on a rigid slab, with imaginary modes and those under 50 cm⁻¹ raised to that, which understates the entropy of what is loosely bound.", "°C": [200, 300, 400], "rev-vdW-DF2_zero_point_change_on_adsorbing_eV": 0.03, "free_energy_of_adsorption_at_10_Pa_eV": {"rev-vdW-DF2": [0.62, 0.74, 0.87], "optB88-vdW": [0.6, 0.73, 0.86]}, "log10_rate_constant_per_s": {"rev-vdW-DF2": [11.3, 11.2, 11.2], "optB88-vdW": [11.2, 11.1, 11.1], "range": [0.1, 0.1, 0.1]}, "unbound_at_this_structure_or_too_weakly_bound_for_a_rate_in": ["r²SCAN+rVV10", "RPBE"]}, "in_rev-vdW-DF2": {"bonded": "no bond to the slab", "bonds_to_the_slab_Å": "none, and the nearest contact is 3.52 Å", "own_bonds_Å": {"H1–H2": 0.75}, "bader_charge_e": -0.01, "bader_charges_e": {"H1": -0.0, "H2": -0.01}, "work_function_eV": {"clean": 4.68, "with_it": 4.68}, "largest_move_of_a_slab_atom_Å": 0.0, "wavenumbers_cm-1": "41 78 96 116 125 4270", "structure_Å": "H1 0.00 0.00 3.16; H2 0.23 -0.07 2.45"}, "run_times": ["a search for a fragment's poses with the learned potential PET-MAD (74 atoms): 124 s on 16 vCPUs (AMD EPYC).", "relaxations with a learned potential, and not DFT (74 atoms): 2 s on one shared H100.", "rev-vdW-DF2 relaxation of a slab, 6 runs (72 to 74 atoms): 25 to 193 s each on 16 vCPUs (AMD EPYC).", "rev-vdW-DF2 single point on a slab, with a search for lower electronic states, 3 runs (72 to 74 atoms): 15 to 268 s each on 16 vCPUs (AMD EPYC).", "r²SCAN+rVV10 single point on a slab, with a search for lower electronic states, 2 runs (72 to 74 atoms): 68 to 114 s each on 16 vCPUs (AMD EPYC).", "optB88-vdW single point on a slab, with a search for lower electronic states, 2 runs (72 to 74 atoms): 23 to 46 s each on 16 vCPUs (AMD EPYC).", "RPBE single point on a slab, with a search for lower electronic states, 2 runs (72 to 74 atoms): 31 to 33 s each on 16 vCPUs (AMD EPYC).", "rev-vdW-DF2 force constants of an adsorbate by finite differences in the DFT code (74 atoms): 146 s on 16 vCPUs (AMD EPYC)."]}